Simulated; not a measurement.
{"property": "capture of carriers at a defect's level", "host": "zinc-blende CdTe", "formula": "CdTe", "space_group": "F-43m", "defect": "Pt on a site of Cd", "symbol": "Pt_Cd", "level": "(+1/0)", "series": ["Capture at the levels of Pt_Cd in zinc-blende CdTe", "Capture at the (+1/0) level of Pt_Cd in zinc-blende CdTe, alone and with a neighbouring defect", "Capture at the (+1/0) level of defects on a site of Cd in zinc-blende CdTe", "Capture at the (+1/0) level of Pt on a cation's site, in several hosts"], "method": "Every value is calculated by DFT, and not measured, in our plane-wave PAW DFT code. Each is under its method's name: the screened hybrid HSE06; DD-r²SCAN, which is r²SCAN with a share of 1/ε∞ = 0.133 of unscreened exact exchange; the middle-range hybrid HISS; or plain r²SCAN, whose gap is too narrow. The cell has 216 sites, on r²SCAN's lattice, with one mean-value k-point and smooth cutoffs centred on 330 eV (HSE06 and HISS) and 570 eV (DD-r²SCAN and r²SCAN). The defect's runs and the band edges take large frozen cores for Cd and Te. Each charge's start came from a search of many sites, shapes and spins in r²SCAN and HSE06. HSE06 relaxed those starts. To find two states that a downhill path joins, one charge's structure is then given the other charge and relaxed. Each method relaxed both states at those spins, and followed each along the line through the minima, with closed shells kept unpolarised. Lower electronic states were searched for at both minima's structures, and not at the other points. The points take a looser SCF tolerance than the default, which moved a test's energy by under 0.2 meV. Where the carrier leaves its orbital on the defect, the difference of the two curves is extended as a straight line. Levels have Kumagai and Oba's correction (Phys. Rev. B 89, 195205), and count from that method's own band edges. The ions beyond the cell are added, as a second vibration that a point charge displaces, to the relaxation energies, Huang–Rhys factors, light, barriers and cross-sections. Cross-sections follow Alkauskas, Yan and Van de Walle (Phys. Rev. B 90, 075202), on each method's anharmonic curves. All take HSE06's electron–phonon coupling with the bands within 26 meV of the edge, uncorrected for the cell's charge, and a point charge's Sommerfeld factor at HSE06's harmonic mean mass. That analysis is by our own code. There is no spin–orbit coupling, dispersion term, vibrational entropy or narrowing of the gap by vibrations.", "lab_check": {"result": "This kind missed most of the marks that were set before it was compared with measurements. Only its levels passed. The figures are HSE06's, mostly for Si, Ge and GaN, and no gate oxide or silicon nitride was checked.", "levels": "Passed in HSE06 and DD-r²SCAN, and missed in the other two. 55 of 57 were found, and missed by 0.13 eV on average (10% of the gap), and by up to 0.67. DD-r²SCAN's missed by 0.13, HISS's by 0.18 and r²SCAN's by 0.28. Differences within a host missed by 0.14 eV, which is 90% of their mean size, though those over 0.2 eV had the right sign in 93% of pairs. The only three in oxides (Ga₂O₃ and ZnO) were all about 0.4 eV too shallow (34 to 71% of their depth). HSE06's gaps of GaN and AlN are 8% too narrow, and the other hybrids' 5 to 16% too wide. Oxides' gaps may be further off.", "relaxation_energies": "Missed. 20 were too large by 0.17 eV on average (53% of the measured mean), as an offset and not a factor, and the other hybrids' were larger still. In GaN about 0.07 eV of that comes from how the measured ones are defined. Changes within a host were good to 28%, and those over 0.1 eV had the right sign in 96% of pairs. Ten phonon energies were 37% too low, largely as they leave out the ions beyond the cell.", "light": "Missed. All 16 energies were too low, by 0.45 eV on average (17%; DD-r²SCAN's missed by 12% and HISS's by 11%) and by up to 1.3 in ZnO, though changes over 0.2 eV within a host all had the right sign. Ten widths in GaN were within 11% on average, but their order was unreliable.", "cross_sections": "Missed badly. 30 of 44 got a value. The 16 that release under three times their relaxation energy were off by a median factor of 10, and by up to 10⁵. The other 14 were off by a median factor of about 6,000, and by up to 10¹⁰ or more, nearly all too low, as were all 7 at attractive centres.", "barriers": "Missed. The cross-sections' own had a value for only 11, which missed by 0.02 eV on average, or as much as their size. Of the 16 classical barriers on the curves, 8 were under 0.1 eV, and the rest were 0.12 to 2.3 eV. So a high barrier or a small cross-section here doesn't show that the real capture is slow."}, "known_error": "A random sample, of 69 levels of 25 defects, was repeated in HSE06 in a cell about twice as large, at one k-point. In gaps over 2 eV the levels moved by 0.3% of the gap on average, the relaxation energies by 1.5% of their mean and the barriers by 5% of theirs. In narrower gaps those were 1.3%, 7% and 27%, the last mostly in a few cases. Cross-sections typically moved under twofold, but at worst by over 10⁵ (in Ge). By the later, fuller set of those repeats, about one in nine distances between the minima, and one in seven Huang–Rhys factors, moved by 10% or more. Searching 26 crossings in all coordinates changed their barriers by about 20% of their mean, and lowered 5 by over 0.1 eV. In a small cell, VASP's HSE06 repeated 172 sums of the two relaxation energies to 0.3% of their mean in the wider gaps, and to 0.5% in the narrower. In one more it ended in another electronic state, and was 55% higher. A barrier that rests on an extended curve is rough. Searching 47 defects again, with three times the random moves, found a state that was over 0.1 eV lower at 5 of their 154 stable charges (3%), all in oxides.", "definitions": "Q is the mass-weighted distance along the straight line from the higher charge's minimum (x = 0) to the lower's (x = 1). A charge's relaxation energy is its energy at the other's structure above its own minimum. Its phonon energy is from the cell's curvature along Q about that minimum, and its Huang–Rhys factor counts the phonons in its relaxation. A barrier on the curves is the least classical energy at which the two states meet, with the carrier at its band's edge. Tunnelling or a crossing off the line can make a real activation energy far lower, and a repulsive centre's field adds to it. Marcus's is (released − λ)²/4λ, for the mean relaxation energy λ, where the two are within twofold. A capture is inverted if it releases more than the final charge's relaxation energy. Light's energies are vertical ones, between the level and that band's edge. They're given where they lie in the gap and both charges keep the carrier on the defect, and don't show that it glows. A width is at half height, for a Gaussian. It takes one vibration along the line for all those in the cell, and so is narrower than they would give wherever soft and stiff ones both take part. A cross-section is for direct capture by many phonons alone, into one final structure, and is the coefficient over √(3kT/m), with the density-of-states mass. It leaves out capture through excited or hydrogen-like states, other vibrations, Auger capture and light, so a real one can be far larger. The carrier is taken to be in its band, though many oxides trap holes by themselves. A host's atom between the sites, with an empty site beside it, has sometimes just swung aside by about 1 Å, with its bonds whole. A small v is a vacancy.", "notes_with_values_in_HSE06_unless_they_name_another_method": ["Some of these results are doubtful; see the notes after them."], "band_gap_eV": {"HSE06": 1.51, "DD-r²SCAN": 1.8, "HISS": 1.85, "r²SCAN": 1.17}, "level_above_valence_band_eV": {"HSE06": 0.32, "DD-r²SCAN": 0.45, "HISS": 0.34, "r²SCAN": 0.23}, "distance_between_the_minima_u½Å": {"HSE06": 6.59, "DD-r²SCAN": 6.81, "HISS": 6.38, "r²SCAN": 6.55}, "longest_move_of_an_atom_Å": {"HSE06": 0.23, "DD-r²SCAN": 0.25, "HISS": 0.22, "r²SCAN": 0.24}, "part_of_each_relaxation_energy_from_ions_beyond_the_cell_eV": 0.04, "states": [{"charge": 1, "net_spin_μB": 3, "structure_in_HSE06": "One Pt lies on a 4-fold site of Cd, with 4 Te at 2.64 Å.", "relaxation_energy_eV": {"HSE06": 0.25, "DD-r²SCAN": 0.26, "HISS": 0.28, "r²SCAN": 0.21}, "phonon_energy_meV": {"HSE06": 6, "DD-r²SCAN": 6, "HISS": 7, "r²SCAN": 6}, "Huang_Rhys_factor": {"HSE06": 35.0, "DD-r²SCAN": 37.0, "HISS": 36.0, "r²SCAN": 30.0}}, {"charge": 0, "net_spin_μB": 2, "structure_in_HSE06": "One Pt lies on a 4-fold site of Cd, with 4 Te at 2.64 to 2.68 Å.", "relaxation_energy_eV": {"HSE06": 0.25, "DD-r²SCAN": 0.25, "HISS": 0.27, "r²SCAN": 0.21}, "phonon_energy_meV": {"HSE06": 7, "DD-r²SCAN": 7, "HISS": 7, "r²SCAN": 6}, "Huang_Rhys_factor": {"HSE06": 33.0, "DD-r²SCAN": 34.0, "HISS": 34.0, "r²SCAN": 30.0}}], "electron_capture": {"reaction": "Pt_Cd(+1) + e⁻ → Pt_Cd(0)", "centre": "attractive", "energy_released_eV": {"HSE06": 1.19, "DD-r²SCAN": 1.35, "HISS": 1.51, "r²SCAN": 0.94}, "barrier_rests_on_an_extended_curve_in": "HSE06, DD-r²SCAN, HISS and r²SCAN", "barrier_on_the_curves_eV": {"HSE06": "0.9 to 1.4, by where the extension begins", "DD-r²SCAN": "1.1 to 2.0, by where the extension begins", "HISS": "1.3 to 2.1, by where the extension begins", "r²SCAN": "0.6 to 1.0, by where the extension begins"}, "Marcus's_barrier_eV": {"HSE06": 0.9, "DD-r²SCAN": 1.16, "HISS": 1.37, "r²SCAN": 0.63}, "emitted_light_eV": {"HSE06": 0.95, "DD-r²SCAN": 1.1, "HISS": 1.23, "r²SCAN": 0.73}, "absorbed_light_that_frees_the_carrier_eV": {"HSE06": 1.44, "DD-r²SCAN": 1.62, "HISS": 1.78, "r²SCAN": 1.15}, "no_cross_section": "The curves give none."}, "hole_capture": {"reaction": "Pt_Cd(0) + h⁺ → Pt_Cd(+1)", "centre": "neutral", "energy_released_eV": {"HSE06": 0.32, "DD-r²SCAN": 0.45, "HISS": 0.34, "r²SCAN": 0.23}, "barrier_rests_on_an_extended_curve_in": "HSE06, DD-r²SCAN, HISS and r²SCAN", "barrier_on_the_curves_eV": {"HSE06": 0.01, "DD-r²SCAN": 0.04, "HISS": 0.0, "r²SCAN": 0.0}, "Marcus's_barrier_eV": {"HSE06": 0.01, "DD-r²SCAN": 0.03, "HISS": 0.0, "r²SCAN": 0.0}, "emitted_light_eV": {"HSE06": 0.07, "DD-r²SCAN": 0.18, "HISS": 0.06}, "its_width_at_0_K_eV": {"DD-r²SCAN": 0.11}, "absorbed_light_that_frees_the_carrier_eV": {"HSE06": 0.57, "DD-r²SCAN": 0.7, "HISS": 0.62, "r²SCAN": 0.44}, "doubts_on_the_cross_section": "The coupling was taken at a minimum beyond the stretch over which the curves follow one orbital, so it may be another orbital's.", "direct_multiphonon_cross_section_at_300_K_cm²": {"HSE06": 3.6e-14, "DD-r²SCAN": 1.5e-14, "HISS": 3.2e-14, "r²SCAN": 4.2e-14}, "its_range_among_the_hybrids_in_decades": 0.4, "in_HSE06": {"coupling_eV_per_u½Å": 0.0062, "coupling_taken_at": "Pt_Cd(+1)", "Sommerfeld_factor_at_300_K": 1.0, "coefficient_at_300_K_cm³_per_s": 4.7e-07, "cross_section_cm²": {"150 K": 5.7e-14, "450 K": 2.6e-14}, "its_activation_energy_near_300_K_eV": -0.02}}, "agreement_between_methods": {"the_level_lies": {"in the gap's lower half": "HSE06, DD-r²SCAN, HISS and r²SCAN"}, "the_electron's_capture_is": {"inverted": "HSE06, DD-r²SCAN, HISS and r²SCAN"}, "the_hole's_capture_is": {"inverted": "HSE06, DD-r²SCAN, HISS and r²SCAN"}, "range_of_λ_among_the_hybrids_as_percent_of_its_mean": 11}, "atoms_in_HSE06": {"orbital_that_takes_the_carrier": "By Löwdin's projections at x = 0.5 and one k-point, which can make like atoms differ, it has 31% on Pt1 (mostly d), 21% on Te1 (mostly p) and 17% on Te2 (mostly p), and 4% on the half of the atoms that is furthest from the defect.", "bonds_and_near_distances_that_change_most_Å_from_+1_to_0": ["Cd5–Te1 2.906 → 2.831", "Cd1–Te2 2.903 → 2.832", "Cd4–Te1 2.906 → 2.854", "Cd6–Te1 2.906 → 2.855", "Cd2–Te2 2.903 → 2.859", "Cd3–Te2 2.903 → 2.859"], "columns": "atom | place at x = 0, in Å from the defect's middle | move to x = 1, in Å | moments at x = 0 and 1, in μB | Bader charges likewise", "nearest_atoms": ["Pt1 | 0.00 0.00 0.00 | -0.01 0.01 -0.23 | 1.04 0.89 | -0.26 -0.26", "Te1 | -1.53 1.53 -1.53 | -0.13 0.13 0.04 | 0.31 0.12 | -0.34 -0.43", "Te2 | 1.52 -1.52 -1.54 | 0.12 -0.12 0.07 | 0.31 0.14 | -0.34 -0.41", "Te3 | -1.54 -1.52 1.52 | 0.06 0.05 -0.07 | 0.31 0.23 | -0.34 -0.36", "Te4 | 1.52 1.54 1.52 | -0.05 -0.06 -0.06 | 0.31 0.23 | -0.34 -0.36", "Cd1 | 3.25 -3.25 0.02 | 0.09 -0.09 0.01 | 0.02 0.00 | 0.62 0.61", "Cd2 | -0.04 -3.25 -3.27 | 0.07 0.02 0.06 | 0.02 0.02 | 0.62 0.62", "Cd3 | 3.25 0.04 -3.27 | -0.02 -0.06 0.06 | 0.02 0.02 | 0.62 0.62", "Cd4 | -3.26 -0.03 -3.26 | 0.01 0.07 0.04 | 0.02 0.02 | 0.62 0.62", "Cd5 | -3.26 3.26 0.03 | -0.09 0.09 0.00 | 0.02 0.00 | 0.62 0.61", "Cd6 | 0.03 3.26 -3.26 | -0.07 -0.01 0.04 | 0.02 0.02 | 0.62 0.62"]}, "curves_in_HSE06": {"columns": "x | Q in u½Å | the cell's energy in eV above its own minimum, of Pt_Cd(+1) | of Pt_Cd(0). Brackets mark a point that the curve leaves out, as one charge's electrons are changing their state there or before it, and a dash one that wasn't obtained.", "points": ["-3.51 | -23.15 | 2.579 | –", "-2.57 | -16.94 | 1.398 | –", "-1.68 | -11.09 | 0.600 | –", "-0.81 | -5.36 | 0.140 | (0.383)", "0.00 | 0.00 | 0.000 | (0.206)", "0.25 | 1.65 | 0.013 | 0.121", "0.50 | 3.30 | 0.053 | 0.055", "0.75 | 4.94 | 0.119 | 0.014", "1.00 | 6.59 | 0.209 | 0.000", "1.79 | 11.82 | (0.593) | 0.157", "2.53 | 16.69 | – | 0.621", "3.26 | 21.48 | – | 1.407", "4.03 | 26.56 | – | 2.588"]}, "host_crystal": {"primitive_cell_Å": ["3.2787 -3.2787 0.0000", "-3.2787 0.0000 -3.2787", "3.2787 3.2787 0.0000"], "supercell_matrix": [[-3, -6, -3], [-3, 0, 3], [-3, 0, -3]], "nearest_image_Å": 19.7, "means_over_directions_in_r²SCAN": {"optical_permittivity": 7.52, "static_permittivity": 10.7, "mean_longitudinal_optical_phonon_meV": 20}, "masses_of_one_band_and_valley_in_HSE06": {"electron": {"density_of_states": 0.097, "harmonic_mean": 0.097}, "hole": {"density_of_states": 0.79, "harmonic_mean": 0.22}}}, "notes_on_the_results": {"notes_with_values_in_HSE06_unless_they_name_another_method": ["In the search for starts Pt_Cd(+1) had another spin within 0.1 eV, so its spin is undecided.", "In HSE06, DD-r²SCAN, HISS and r²SCAN the range of the electron's barrier includes an extension from a point at which two orbitals seem to mix, which tends to be too high.", "In HSE06, DD-r²SCAN, HISS and r²SCAN the carrier changes its orbital on the defect between the minima. The curves keep to one orbital, so barriers beyond that change are less sure."]}, "run_times": ["HSE06 relaxation and search for lower electronic states in our DFT code, 3 runs (216 atoms): 49 to 95 s each on one H100.", "HSE06 in our DFT code: both charges' relaxations, the points of both curves, and the searches for lower electronic states (216 atoms): 616 s on one H100.", "HSE06 relaxation of the perfect supercell, and band edges in the primitive cell, in our DFT code (216 atoms): 21 s on one H100.", "HSE06 electron–phonon couplings with the band edges in our DFT code (216 atoms): 446 s on one H100.", "DD-r²SCAN in our DFT code: both charges' relaxations, the points of both curves, and the searches for lower electronic states (216 atoms): 1,694 s on one H100.", "DD-r²SCAN relaxation of the perfect supercell, and band edges in the primitive cell, in our DFT code (216 atoms): 28 s on one H100.", "HISS in our DFT code: both charges' relaxations, the points of both curves, and the searches for lower electronic states (216 atoms): 740 s on one H100.", "HISS relaxation of the perfect supercell, and band edges in the primitive cell, in our DFT code (216 atoms): 27 s on one H100.", "r²SCAN in our DFT code: both charges' relaxations, the points of both curves, and the searches for lower electronic states (216 atoms): 9,429 s on 32 vCPUs (Intel Xeon 6975P-C).", "r²SCAN relaxation of the perfect supercell, and band edges in the primitive cell, in our DFT code (216 atoms): 150 s on 32 vCPUs (AMD EPYC 9755)."]}